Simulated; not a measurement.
{"formula": "KBiVCl6", "space_group": "P-31c", "property": "magnetic ground state among collinear orders", "method": {"name": "r²SCAN+U+rVV10 (U = 1 eV on V)", "program": "dft", "known_error": "On oxides and halides with a U in our tests, it told rightly whether a magnet has a net moment or is an antiferromagnet in 158 of 184, missed measured ordered moments by 0.3 μB on average, and gave an order to 10 of 11 that really have none. Its competing phases and elements may have used any of our builds. Put on one zero, their energies agreed within 0.13 meV per atom in nine of ten, but about one magnetic run in fifty ended in another state."}, "notes": ["The moments are spins alone, and a site's is that within a sphere whose radius is about 0.4 of its atom's shortest bond.", "The values with spin–orbit coupling rest on a further run, with no atom moved and the spins started along c. All the others leave it out.", "In our tests on five chlorides and bromides, the gap in r²SCAN with a U was up to 1.5 eV too narrow.", "With spin–orbit coupling a gap in r²SCAN+U+rVV10 is usually too narrow, so it needn't be nearer the real one than the gap without."], "caution": "Some of these results are doubtful; see the notes after them.", "structure": {"cell": {"a": 6.778, "c": 13.124}, "sites": [["K", "2b", 0, 0, 0], ["Bi", "2c", "1/3", "2/3", 0.25], ["V", "2d", "2/3", "1/3", 0.25], ["Cl", "12i", 0.0242, 0.379, 0.6376]], "relaxed_in": "r²SCAN+U+rVV10 (U = 1 eV on V)", "starting_structure": "a calculated one from the Alexandria database"}, "values": {"magnetic_order": "ferromagnetic", "kind_of_order_is_decided_in_this_method": false, "net_moment_μB_per_formula_unit": 3.0, "magnetisation_T": 0.13, "site_moments_μB": {"V": 2.51}, "with_spin_orbit": {"sizes_of_spin_moments_μB": {"V": 2.5}, "net_spin_moment_μB_per_formula_unit": 2.99}, "without_it_on_the_same_k_points": {"sizes_of_spin_moments_μB": {"V": 2.51}, "net_spin_moment_μB_per_formula_unit": 3.0}, "list_of_orders": [{"order": "spins opposed in 2/3 of the V–V pairs at 6.78 Å and 1/3 at 7.64 Å", "energy_meV_per_magnetic_atom": -0.1}, {"order": "spins opposed in 2/3 of the V–V pairs at 6.78 Å and half at 7.64 Å", "energy_meV_per_magnetic_atom": -0.1}, {"order": "spins opposed in 2/3 of the V–V pairs at 6.78 Å and 2/3 at 7.64 Å", "energy_meV_per_magnetic_atom": -0.1}, {"order": "parallel spins", "energy_meV_per_magnetic_atom": 0}]}, "ground_state": {"method": "r²SCAN+U+rVV10", "program": "dft", "energy_above_hull_meV_per_atom": 27}, "notes_on_the_results": {"notes": ["By their coarse meshes of k-points, the list's energies can be several meV off.", "The lowest orders that were compared lie within 1 meV per magnetic atom of each other, so in this method the crystal would order only below about 10 K, if at all, unless other pairs of spins couple more strongly.", "The magnetic order is undecided, since the lowest states are too close to rank with confidence. One of them has opposed spins and no net moment, and the values are for another.", "This is the lowest state found from seven collinear starts. The list's distances and energies, per V, are from rougher runs with fewer k-points, on the structure relaxed from parallel spins. The differences below zero are too small for those runs to tell, and the lowest had no final run. The gap depends on the order: in r²SCAN+U+rVV10 and on the same k-points, another state, with opposed spins and no net moment, has a gap that is 0.06 eV wider. The list leaves out further states, from 0.0 up."]}}